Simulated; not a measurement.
{"formula": "Bi2TeS2", "space_group": "R3m", "property": "shifts of the vibrations at Γ with pressure", "method": {"name": "harmonic modes at Γ, from force constants by displacements in r²SCAN+rVV10, in cells with 2% less and more volume, with the shape and atoms relaxed", "program": "The DFT code, with our own scripts for the modes and their slopes", "known_error": "In our tests on 14 insulators without moments, half of 62 measured slopes, all under 10 cm⁻¹ per GPa, were met within 0.4, and nine in ten within 1.1."}, "notes": ["A Grüneisen parameter is −d ln ν/d ln V, and a slope is that times the frequency over the bulk modulus, both at zero pressure and 0 K.", "Under 50 cm⁻¹ neither a Grüneisen parameter nor a slope counts as a value, since a small error in the forces can change them much.", "In our tests, two codes' Grüneisen parameters differed by up to 0.15 for lines above 170 cm⁻¹, and mostly by up to 0.4 for those from 90 to 150, and none under 90 was compared. For a line near 90 cm⁻¹ that pressure softens fast, they were −5.9 and −4.4.", "Polar modes are taken at their transverse frequencies.", "The vibrations are calculated without spin–orbit coupling, which can shift them with such heavy atoms.", "The remaining notes are on the crystal's structure and ground state.", "The ground state's two gaps alone don't show whether spin–orbit coupling has inverted the bands.", "Without spin–orbit coupling, the gap in r²SCAN+rVV10 of a compound of Pb, Bi or Po can be far wider than the real one, as it is in PbTe and Bi₂Te₃.", "With spin–orbit coupling a gap in r²SCAN+rVV10 is usually too narrow, unless the bands are inverted, so it needn't be nearer the real one than the gap without."], "values": {"highest_mode_slope_cm-1_per_GPa": 4.1, "highest_mode_gruneisen_parameter": 0.53, "least_gruneisen_parameter_of_modes_from_50_cm-1": -0.11, "modes": [{"frequency_cm-1": 37, "symmetry": "E", "allowed_in": "Raman and infrared", "gruneisen_parameter": null, "slope_cm-1_per_GPa": null, "kinetic_energy_and_motion": "Bi 84%"}, {"frequency_cm-1": 72, "symmetry": "A1", "allowed_in": "Raman and infrared", "gruneisen_parameter": 1.5, "slope_cm-1_per_GPa": 3.4, "kinetic_energy_and_motion": "Bi 72%, Te 20%"}, {"frequency_cm-1": 91, "symmetry": "E", "allowed_in": "Raman and infrared", "gruneisen_parameter": 1.8, "slope_cm-1_per_GPa": 5.1, "kinetic_energy_and_motion": "S 39%, Bi 34%, Te 27%"}, {"frequency_cm-1": 135, "symmetry": "E", "allowed_in": "Raman and infrared", "gruneisen_parameter": 1.0, "slope_cm-1_per_GPa": 4.3, "kinetic_energy_and_motion": "S 50%, Te 38%"}, {"frequency_cm-1": 166, "symmetry": "A1", "allowed_in": "Raman and infrared", "gruneisen_parameter": 0.5, "slope_cm-1_per_GPa": 2.5, "kinetic_energy_and_motion": "Te 59%, Bi 40%"}, {"frequency_cm-1": 210, "symmetry": "A1", "allowed_in": "Raman and infrared", "gruneisen_parameter": -0.11, "slope_cm-1_per_GPa": -0.7, "kinetic_energy_and_motion": "S 85%, Bi 15%; stretches Bi–S"}, {"frequency_cm-1": 213, "symmetry": "E", "allowed_in": "Raman and infrared", "gruneisen_parameter": 0.76, "slope_cm-1_per_GPa": 5.2, "kinetic_energy_and_motion": "S 98%; stretches Bi–S"}, {"frequency_cm-1": 243, "symmetry": "A1", "allowed_in": "Raman and infrared", "gruneisen_parameter": 0.53, "slope_cm-1_per_GPa": 4.1, "kinetic_energy_and_motion": "S 95%; stretches Bi–S"}], "bulk_modulus_GPa": 31, "percent_change_of_axes_for_1_percent_of_volume": {"a": 0.15, "c": 0.69}}, "structure": {"cell": {"a": 4.135, "c": 29.173}, "sites": [["Bi", "3a", 0, 0, 0], ["Bi", "3a", 0, 0, 0.2097], ["Te", "3a", 0, 0, 0.3957], ["S", "3a", 0, 0, 0.6035], ["S", "3a", 0, 0, 0.829]], "relaxed_in": "r²SCAN+rVV10", "starting_structure": "a calculated one, made by putting other elements into a structure from the Materials Project or the Crystallography Open Database and relaxing it with the learned potential PET-OMat"}, "ground_state": {"method": "r²SCAN+rVV10", "program": "dft", "energy_above_hull_meV_per_atom": 21, "magnetic_order": "none"}, "notes_on_the_results": {"notes": ["A separate calculation of its harmonic spectrum, by frozen waves, found no imaginary mode at its own wavevectors."]}, "run_times": {"this_property": ["r²SCAN+rVV10 relaxation in a fixed cell, 5 runs (5 atoms, 338 k-points): from 7 s (1 step) to 14 s (4 steps) on 16 vCPUs (AMD EPYC), summing to 49 s.", "r²SCAN+rVV10 finite-difference Γ-point phonons with their ground state, 4 runs (5 atoms): from 22 s (200 k-points) to 54 s (722 k-points) on 16 vCPUs (AMD EPYC), summing to 2.8 min.", "Together these used 58 vCPU-minutes."]}}